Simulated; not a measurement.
{"formula": "Rb2Se2O7", "space_group": "C2/c", "property": "vacancy", "of": {"defect": "Rb vacancy", "charge": 0}, "method": {"name": "r²SCAN supercell, relaxed in a fixed cell", "program": "dft", "known_error": "In 25 pure metals the vacancy's energy was 0.3 eV from the measured one on average and up to 1.1 eV off, and five vacancies other than O's in compounds with a gap were 0.2 to 1.1 eV too low; no alloy or metallic compound was checked, and of magnetic compounds only two oxides, whose O vacancies were 0.3 and 0.9 eV too high."}, "notes": ["It is in a supercell of 66 atoms that repeats every 10.6 Å.", "In the compound the chemical potential of Rb is at most its element's, and wherever it is lower, the vacancy costs less by as much.", "Only the neutral defect was calculated, though in a crystal with a gap a charged one may cost less.", "The remaining notes are on the crystal's structure and ground state.", "The gap in r²SCAN is typically 20 to 30% too narrow, by our tests."], "caution": "Some of these results are doubtful; see the notes after them.", "values": {"formation_energy_with_its_atom_put_in_its_element_eV": 6.47, "the_same_with_no_atom_moved_eV": 6.66, "element_as": "bcc Rb (space group Im-3m)", "change_of_net_moment_muB": 1.0}, "structure": {"cell": {"a": 13.161, "b": 7.807, "c": 7.807, "beta": 94.01}, "sites": [["Rb", "8f", 0.1453, 0.1457, 0.3601], ["Se", "8f", 0.1046, 0.3232, 0.8645], ["O", "4e", 0, 0.5656, 0.25], ["O", "8f", 0.0561, 0.2066, 0.0101], ["O", "8f", 0.1574, 0.2062, 0.7239], ["O", "8f", 0.1729, 0.4837, 0.9343]], "relaxed_in": "r²SCAN", "starting_structure": "a calculated one from the Materials Project"}, "ground_state": {"method": "r²SCAN", "program": "dft", "energy_above_hull_meV_per_atom": 0, "magnetic_order": "none"}, "notes_on_the_results": {"notes": ["Relaxing moves the nearest atoms: 8 O by between 0.04 Å inwards and 0.18 Å outwards.", "The crystal's gap in r²SCAN is 4.07 eV, and the vacancy leaves 1.0 holes in the valence band or near it.", "Many real oxides, nitrides and halides trap a hole on one or two anions beside a cation's vacancy, and a functional without exact exchange tends to spread it. So such a vacancy's empty levels may lie much deeper in the gap, and nothing here shows that it is a shallow acceptor.", "A learned potential (PET-OMat) gave DFT its first guess. It also pushed the atoms around this vacancy to look for other minima, and the lowest that it reached in that way led DFT to a higher form. From the undistorted crystal, DFT reached the same energy. Also relaxed: the same site from a pushed guess, 0.18 eV higher (its largest move is O's 2.94 Å, its shortest new contact is O–O at 1.20 Å and its highest filled level lies about 0.5 eV above the valence band).", "The remaining notes are on the crystal's structure and ground state.", "Learned potentials relaxed some other structures of this formula and put them higher, and DFT didn't calculate them, so one may still be lower."]}, "run_times": {"this_property": ["The learned potential PET-OMat, relaxations of a supercell with a vacancy (65 atoms, 1 defect position): 4.5 min on 16 vCPUs (AMD EPYC).", "r²SCAN relaxation in a fixed cell, 7 runs (8 k-points): from 43 s (65 atoms, 7 steps) to 4.7 min (65 atoms, spin-polarised, 21 steps) on 16 vCPUs (AMD EPYC), summing to 11 min.", "r²SCAN single point, 8 runs (65 atoms, spin-polarised): from 42 s to 70 s (both of those: 8 k-points) on 16 vCPUs, summing to 7.4 min.", "r²SCAN single point, 2 runs (22 atoms): 16 s (24 k-points) and 34 s (36 k-points) on 4 vCPUs (AMD EPYC).", "Together these used 6.2 vCPU-hours.", "Its runs, timed or not, include those on the perfect crystal, but not any shared ones behind its element's energy."]}}